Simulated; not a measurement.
{"fragment": "IrF2", "formula": "IrF2", "face": "Ir(100)", "about": "Part of a network of reactions for the thermal atomic layer deposition of Ir on itself. The slab was cut from the crystal at rev-vdW-DF2's lattice (a = 3.859 Å), and is 7.7 Å thick, with its lowest 60% of atoms held. In rev-vdW-DF2 its surface energy is 22% above that of the lowest face that was tried, (111). In rev-vdW-DF2's tests of this slab with Cl, CO and an adatom, a finer k-mesh than the energies' moved an energy of adsorption by up to 0.009 eV (0.5%), a wider cell (where the site was the same) by 0.02 eV (0.9%), and more held layers by 0.06 eV (3.3%), where the percentages are of those energies' mean size. This face is as it was cut. A real clean Ir(100) takes on a denser, nearly hexagonal top layer, which many adsorbates undo, and which wasn't calculated.", "method": "Plane-wave PAW DFT. rev-vdW-DF2 made the structures and vibrations, from starts that learned potentials proposed, and r²SCAN+rVV10, optB88-vdW and RPBE are single points on those structures. optB88-vdW is close kin to rev-vdW-DF2, so their agreement shows little, and RPBE has no dispersion, so it binds large fragments too weakly. A star marks what is adsorbed. Each fragment is alone in its cell on a clean face, where a film that grows is crowded and rough. Energies are electronic, with no zero-point energy unless they say so. The slab is Ir80, with its lowest 48 atoms held, in a cell of 1.19 nm² by 25 Å, with a dipole correction. Its k-mesh is 2×2 shifted for structures and 3×3 shifted for energies, which are extrapolated from a Gaussian smearing of 0.2 eV. Each energy had a search for lower electronic states. rev-vdW-DF2's also tested for a magnet, and the other methods have spin only where it found one. Free molecules and solids were relaxed in rev-vdW-DF2 too, in cells and meshes of their own, and each method has one cutoff for them and the slab. Atoms count as bonded within 1.22 times the sum of their covalent radii plus 0.1 Å, and hollows of different stacking aren't told apart. Wavenumbers are with the slab held still, so by the reduced mass the stretch of a bond to one of its atoms is too low, by up to about half where that atom is much the lighter.", "search": "The learned potential PET-MAD relaxed 112 starts, which were made by docking it at random sites. It then tried 64 changes to the lowest. Another learned potential relaxed 144 more starts. DFT relaxed 6 of the proposed structures.", "known_errors": ["Against 9 binding energies of H, O and small molecules on Ru, Rh and Ir, derived from measurements, the mean absolute error was 0.33 eV (29% of the mean size) in rev-vdW-DF2, 0.49 (43%) in r²SCAN+rVV10, 0.33 (29%) in optB88-vdW and 0.29 (25%) in RPBE. In rev-vdW-DF2, all of them were too strong. RPBE's error is mostly that of NH₃ and two alkanes, which it binds too weakly or not at all. In rev-vdW-DF2, 7 differences between them of over 0.2 eV (0.61 on average) were 25% off, and 100% had the right sign. So rev-vdW-DF2 missed our pass mark (0.2 eV and 25%, with differences under 50% off and 85% right in sign). Trends between faces are barely tested. No measured case had a halogen, a precursor or a large ligand, or was on Mo or a compound.", "In all 26 whole reactions that were checked against tabulated enthalpies (of metal halides, carbonyls and RuO₄), all four methods put the way from the gaseous precursor to the film too far uphill, by a mean 1.6 to 1.9 eV a molecule (47% to 57% of the mean size). Their spread doesn't show this error, and how it's shared among the steps is unknown.", "A random 75 early fragments were searched again, about three times as hard and from another seed. In rev-vdW-DF2 that found a state over 0.1 eV lower (3% of a mean formation energy) in 6 of them, by at most 0.8 eV. The larger ones among them had had about 50 to 65 starts on PET-MAD, where later ones have 112."], "first_starts_that_became_something_else_on_PET-MAD": {"IrF* + F*": 44}, "formation_energy_eV": {"reaction": "Ir(solid) + 2 HF(g) → IrF2* + H2(g)", "rev-vdW-DF2": 0.49, "r²SCAN+rVV10": 0.41, "optB88-vdW": 0.29, "RPBE": 0.67, "range": "0.38 eV, 82% of their mean size (0.20 eV without RPBE)", "signs": "agree"}, "in_rev-vdW-DF2": {"bonded": "Ir to 4 Ir", "bonds_to_the_slab_Å": {"Ir1–Ir(s)": [2.55, 2.55, 2.56, 2.56]}, "own_bonds_Å": {"Ir1–F2": 1.93, "Ir1–F3": 1.92}, "bader_charge_e": -0.31, "bader_charges_e": {"Ir1": 0.77, "F2": -0.54, "F3": -0.54}, "work_function_eV": {"clean": 5.81, "with_it": 6.66}, "d_band_centre_of_the_bonded_atoms_when_clean_eV": -2.02, "largest_move_of_a_slab_atom_Å": 0.07, "wavenumbers_cm-1": "50 59 72 73 144 146 230 527 578", "structure_Å": "Ir1 0.00 0.00 1.73; F2 -0.01 1.28 3.17; F3 0.01 -1.26 3.18; Ir(s) -1.37 -1.37 0.07; Ir(s) -1.37 1.39 0.07; Ir(s) 1.37 -1.37 0.07; Ir(s) 1.37 1.38 0.07"}, "doubts": ["Some of these results are doubtful; see the notes after them."], "notes_on_the_results": {"doubts": ["In DFT 3 of its 6 starts didn't stay whole, and the lowest of those became IrF* + F*, so this minimum may be a high and short-lived one, whose energy is no guide to how strongly the face binds it."]}, "run_times": ["a search for a fragment's poses with the learned potential PET-MAD (83 atoms): 700 s on 16 vCPUs (Intel Xeon).", "relaxations with a learned potential, and not DFT (83 atoms): 20 s on one shared H100.", "rev-vdW-DF2 relaxation of a slab, 7 runs (80 to 83 atoms): 58 to 895 s each on 16 vCPUs (AMD EPYC, Intel Xeon).", "rev-vdW-DF2 single point on a slab, with a search for lower electronic states, 3 runs (80 to 83 atoms): 29 to 641 s each on 16 vCPUs (AMD EPYC, Intel Xeon).", "r²SCAN+rVV10 single point on a slab, with a search for lower electronic states, 2 runs (80 to 83 atoms): 193 to 459 s each on 16 vCPUs (AMD EPYC, Intel Xeon).", "optB88-vdW single point on a slab, with a search for lower electronic states, 2 runs (80 to 83 atoms): 49 to 76 s each on 16 vCPUs (AMD EPYC).", "RPBE single point on a slab, with a search for lower electronic states, 2 runs (80 to 83 atoms): 51 to 56 s each on 16 vCPUs (AMD EPYC).", "rev-vdW-DF2 force constants of an adsorbate by finite differences in the DFT code (83 atoms): 451 s on 16 vCPUs (AMD EPYC)."]}